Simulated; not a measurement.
{"formula": "Ag2Pd2RhO6", "space_group": "C2/m", "property": "orbital make-up of the electronic states", "method": {"name": "r²SCAN, with Löwdin's projections of the states", "program": "our DFT code", "known_error": "In our tests on 61 crystals, our DFT code and VASP agreed within 0.05 eV on a centre and 1 point on a share nine times in ten, but another choice of orbitals often changes a share by 10 to 60% of itself, and typically moves a centre by 0.1 eV, or by 0.3 for an early metal's d and 0.7 for a metal's p."}, "notes": ["Our DFT code projects the states on free atoms' orbitals, made orthogonal by Löwdin's method, and our own script averages over energy, so counts and shares are approximate.", "A shell's centre is the mean energy of the middle 80% of its filled states, over all its element's atoms, and its marks are the means around their 10% and 90% points. Its count includes its share of the bonds, so a formally empty shell has one too.", "What a shell has below the lowest energy that is counted, as in the 2s bands of N, O and F, is left out, so its count can be short.", "Energies are from the Fermi level, and states are counted down to −12 eV. A shell may have gaps between its marks, so its centre is a mean and needn't be a level. Weight in a distant band can pull a mark far out, and the centre too.", "Densities of states are of both spins, and are converged to about 5%, except beside narrow peaks and in dips. Those at the Fermi level are averaged over about 0.1 eV, so beside a steep edge they take in its tail.", "The rest of the states lies in shells that aren't named, such as most elements' outer s, or in no orbital, as between the atoms. Most metals' empty p shells aren't projected on, so their neighbours' counts and shares take in part of that weight.", "The remaining notes are on the crystal's structure and ground state.", "Without a U, r²SCAN can turn an insulating oxide or halide with moments into a metal.", "r²SCAN can give a metal moments that are too large, or that the real one lacks, and can choose the wrong order."], "caution": "The crystal's structure or ground state is in some doubt; see the notes after the results.", "values": {"filled_shells": {"Ag 4d": {"electrons_per_atom": 9.7, "centre_eV": -3.92, "lower_mark_eV": -5.6, "upper_mark_eV": -2.7}, "Pd 4d": {"electrons_per_atom": 8.1, "centre_eV": -4.4, "lower_mark_eV": -7.4, "upper_mark_eV": -2.0}, "Rh 4d": {"electrons_per_atom": 7.2, "centre_eV": -3.03, "lower_mark_eV": -7.2, "upper_mark_eV": -1.1}, "O 2p": {"electrons_per_atom": 4.9, "centre_eV": -5.14, "lower_mark_eV": -7.5, "upper_mark_eV": -2.0}}, "states_at_the_fermi_level_per_eV_per_atom": 0.41, "mean_states_per_eV_per_atom_in_ranges_from_the_fermi_level": {"−1.5 to 0 eV": 0.43, "−0.3 to 0 eV": 0.28, "0 to 0.3 eV": 0.26, "0 to 1.5 eV": 0.42}, "shares_at_the_fermi_level_percent": {"Pd 4d": 41, "O 2p": 39, "Rh 4d": 4, "Ag 4d": 2, "the rest": 13}, "states_at_the_fermi_level_per_eV_per_atom_of_its_element": {"Ag 4d": 0.056, "Pd 4d": 0.94, "Rh 4d": 0.2, "O 2p": 0.29}}, "structure": {"cell": {"a": 5.409, "b": 9.179, "c": 6.341, "beta": 102.64}, "sites": [["Ag", "4g", 0, 0.1657, 0], ["Pd", "4h", 0, 0.3368, 0.5], ["Rh", "2c", 0, 0, 0.5], ["O", "4i", 0.369, 0, 0.6605], ["O", "8j", 0.1196, 0.1671, 0.3353]], "relaxed_in": "r²SCAN", "starting_structure": "a calculated one from the Alexandria database"}, "ground_state": {"method": "r²SCAN", "program": "our DFT code", "energy_above_hull_meV_per_atom": 97, "magnetic_order": "antiferromagnetic", "kind_of_order_is_decided_in_this_method": false}, "notes_on_the_results": {"notes": ["Within 1.5 eV of the Fermi level the density of states, per eV and atom and averaged over about 0.1 eV, is highest (1.27) at −1.30 eV. It stays above half of that from −1.43 to −0.98 eV. Unaveraged, it is under 0.002, as in a gap or a very light band, from about +1.17 to +1.62 eV.", "The remaining notes are on the crystal's structure and ground state.", "The magnetic order is undecided, since the lowest states are too close to rank with confidence."]}, "run_times": {"this_property": ["Our DFT code, r²SCAN single point with density of states (22 atoms, 168 k-points, 1,001-point k-mesh for the density of states, spin-polarised): 85 s on 16 vCPUs (AMD EPYC)."]}}